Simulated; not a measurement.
{"property": "adsorption energy", "adsorbate": "HiPr-amd", "adsorbate_name": "N,N'-diisopropylacetamidine", "adsorbate_formula": "C8H18N2", "surface": "α-cristobalite SiO₂(101) with 4.9 single silanols per nm²", "series": ["Adsorption of HiPr-amd on the metals, nitrides and oxides that meet in selective deposition, changing the surface"], "definition": "The energy of the slab with one adsorbate, less those of the relaxed clean slab and the free adsorbate, so that a negative one means binding. It has no zero-point, thermal or spin–orbit term.", "method": "Plane-wave PAW DFT, with a dipole correction and Gaussian smearing of 0.01 eV, extrapolated to none. r²SCAN+rVV10 relaxed the slabs at a cutoff of 570 eV with the Γ point. rev-vdW-DF2, RPBE-D3, HSE06-D3 and ωB97M-V are self-consistent single points on those structures, at 510 eV (570 for ωB97M-V). D3 is the dftd3 library's, with zero damping for RPBE and Becke–Johnson damping for HSE06. The free adsorbate is in a box, at Γ, relaxed from a conformer that the learned potential OrbMol chose. The DFT code's cutoffs are the middle of a smooth edge, and its single points have its search for lower electronic states. The slab's runs have no spin, and that with the adsorbate was tested for a magnetic state.", "slab": "The slab was cut from the bulk crystal, with two sheets of tetrahedra. Its lowest layers are held at the bulk's places, and their cut bonds are capped with H. Its top was annealed with the learned potential PET-MAD-S 1.6, and r²SCAN+rVV10 then chose among several forms. Its cell has 64 O, 32 Si and 16 H, and one adsorbate on one side, which is 0.61 per nm².", "search": "The learned potential PET-MAD with D3 and another learned potential proposed poses from 240 starts and 48 further moves. DFT took a few steps in 10 trials, and went on to relax 4. The search was for the whole molecule, and didn't look for its reactions, whose products may lie much lower. Starts were put in contact, so a barrier may lie between the gas and a structure here.", "known_errors": "Against 14 measured energies of small molecules on hydroxylated silica, r²SCAN+rVV10 failed our check. It missed them by 0.51 eV on average (95% of their mean), mostly binding too strongly, and changes between like cases by 0.30 eV (326%). The other methods' errors in the energies were 83% in rev-vdW-DF2, 78% in RPBE-D3, 101% in HSE06-D3 and 93% in ωB97M-V. All but one of those cases set a powder against the best site of a small patch of glass, which has deep hollows and strained Si. They leave out additions across a Si–O bond, by a rule made after the first results. On quartz, the one crystal, r²SCAN+rVV10's error was 5%. In 76 adsorptions of molecules on silicon and, less often, its oxide and nitride, mostly weak ones, the mean differences from our values corrected to CCSD(T) were 8% (0.05 eV) for r²SCAN+rVV10, 10% for rev-vdW-DF2, 12% for ωB97M-V, 15% for RPBE-D3 and 17% for HSE06-D3. In 70 random cases, two searches that were at least as thorough as this one differed by over 0.05 eV in five (by up to 1.2 eV, or about 50%), and in a sixth only one of them found a minimum with the molecule whole. So a lower structure is missed in a few per cent or more. In 25 cases, 1.3 to 2 times the area moved the energy by 0.02 eV on average (1%), and 0.19 at most. In 27 cases on nine crystalline faces, a slab half as thick again moved it by 0.01 eV on average (1%) and 0.08 at most, but on rutile TiO₂(110) the thickness moved it by up to 0.3 eV (12%).", "adsorption_energy_eV": {"r²SCAN+rVV10": -1.23, "rev-vdW-DF2": -1.13, "RPBE-D3": -1.13, "HSE06-D3": -1.23, "ωB97M-V": -1.19}, "agreement": "The 5 functionals agree on the sign. They span 0.10 eV, or 8% of r²SCAN+rVV10's value.", "log10_of_the_desorption_rate_per_s": {"about": "Only an estimate, which takes the binding energy for the barrier. Its prefactor of 1e16 per second is assumed, and could be off by two or three powers of ten. Each 0.1 eV of error in the energy is about another, and r²SCAN+rVV10 mostly binds too strongly, so the true rate is probably higher, and may lie outside the range. A reaction may come first.", "150 °C": {"r²SCAN+rVV10": 1, "range_over_the_functionals": [1, 3]}, "300 °C": {"r²SCAN+rVV10": 5, "range_over_the_functionals": [5, 6]}}, "in_r²SCAN+rVV10": {"geometry": {"about": "A bond here is a distance within 0.4 Å of the sum of two covalent radii, or 0.3 Å with H.", "binding": "No atom of it is within bonding distance of the surface. It accepts 2 hydrogen bonds.", "hydrogen_bonds_ang": [{"surface O–H···N": 1.61}, {"surface O–H···N": 1.88}], "height_of_its_lowest_C_over_the_outermost_O_ang": 1.39, "its_most_changed_bonds_free_and_adsorbed_ang": {"C–N": [[1.456, 1.481], [1.45, 1.468], [1.373, 1.386], [1.279, 1.28]]}, "largest_move_in_the_slab_but_for_H_ang": {"O": 0.38}, "shortest_distance_to_its_periodic_images_ang": 5.93}, "parts_of_the_energy_eV": {"straining_the_slab": 0.35, "straining_the_adsorbate": 0.09, "between_its_periodic_images_without_the_slab": 0.0, "joining_the_two_in_those_shapes": -1.67}, "rVV10's_term_within_the_whole_eV": -0.45, "bader_charges_e": {"net_on_the_adsorbate's_atoms": 0.13, "at_its_closest_bonds_before_and_after": {"adsorbate N (which had bonds to 2 C)": [-1.26, -1.28], "surface H (which had bonds to 1 O)": [0.62, 0.64], "adsorbate N (which had bonds to 2 C and 1 H)": [-1.21, -1.18]}}, "dipole_of_the_free_adsorbate_debye": 2.26, "shift_of_the_vacuum_level_on_adsorption_eV": -0.99, "structure": {"about": "In Å, from the slab's nearest atom, with z along the outward normal.", "cell_ang": [[12.857, 0.0, 0.0], [-2.052, 12.692, 0.0], [0.0, 0.0, 32.0]], "adsorbate": ["C -2.73 1.21 2.63", "C -1.88 0.34 1.74", "N -0.73 0.66 1.27", "C -0.09 1.92 1.66", "C -0.36 3.01 0.63", "C 1.41 1.66 1.80", "N -2.46 -0.87 1.42", "C -1.68 -2.06 0.99", "C -2.67 -3.20 0.78", "C -0.60 -2.44 1.99", "H -2.34 1.19 3.65", "H -2.72 2.24 2.29", "H -3.76 0.86 2.65", "H -0.47 2.25 2.63", "H -1.42 3.22 0.52", "H 0.14 3.94 0.93", "H 0.03 2.73 -0.35", "H 1.92 2.57 2.12", "H 1.60 0.88 2.54", "H 1.83 1.34 0.85", "H -3.24 -1.11 2.01", "H -1.22 -1.81 0.03", "H -2.15 -4.07 0.37", "H -3.13 -3.50 1.72", "H -3.46 -2.93 0.08", "H -0.05 -3.31 1.61", "H 0.11 -1.63 2.13", "H -1.04 -2.70 2.95"], "nearest_atoms_of_the_slab": ["H 0.00 0.00 0.00", "H -3.10 -0.53 -0.32", "H 0.65 -2.57 -0.98", "O 0.45 -0.37 -0.84", "O -3.53 2.90 -0.80", "H -3.31 1.96 -0.83", "O -0.77 1.36 -2.52", "O 1.81 1.57 -2.11", "O 0.68 -3.53 -1.07", "O -3.22 -0.15 -1.21", "O -2.47 -2.40 -2.53", "O -3.60 -4.78 -2.09", "Si 0.58 0.51 -2.18", "O -1.95 4.71 -2.08", "Si -3.19 3.69 -2.20", "Si -3.31 -1.02 -2.59", "O 0.56 4.92 -2.81", "Si -2.57 -3.95 -3.02", "O -1.09 -4.57 -2.84", "O 2.24 5.92 -1.04", "O -4.82 -1.46 -2.94", "Si 0.45 -4.19 -2.54"]}}, "orbital_levels_from_the_vacuum_eV": {"about": "A thin slab's edges differ from a thick crystal's, and may be those of either face. An empty level within 1.2 eV of the vacuum is left out.", "r²SCAN+rVV10": {"clean_slab_over_the_whole_zone": {"highest_filled": -8.31, "lowest_empty": -1.59}, "free_adsorbate": {"highest_filled": -5.13}, "with_the_adsorbate_on_the_mesh": {"highest_filled": -6.0, "shares_of_those_on_the_adsorbate": [0.93]}}, "HSE06": {"clean_slab_over_the_whole_zone": {"highest_filled": -9.17, "lowest_empty": -1.4}, "free_adsorbate": {"highest_filled": -5.74}, "with_the_adsorbate_on_the_mesh": {"highest_filled": -6.61, "shares_of_those_on_the_adsorbate": [0.94]}}}, "runs_below": "They are those on the slab with its adsorbate, and any that ran out of memory. The references' had like inputs, and are left out with their warnings. The first steps were stopped after six on purpose, which the DFT code can call a failure.", "run_times": ["relaxations with a learned potential, and not DFT (140 atoms): 52 s on one shared H100.", "search for poses with the learned potential PET-MAD-S 1.6.0 and D3 (140 atoms): 1,581 s on 16 vCPUs (AMD EPYC).", "r²SCAN+rVV10 first steps from several poses in the DFT code, 3 runs (140 atoms): 321 to 545 s each on 8 vCPUs (AMD EPYC, Intel Xeon).", "r²SCAN+rVV10 relaxation, 4 runs (140 atoms): 312 to 541 s each on 8 vCPUs (AMD EPYC, Intel Xeon).", "run in the DFT code that needed more memory, 2 runs: 108 to 141 s each on 8 vCPUs (AMD EPYC).", "r²SCAN+rVV10 single point, 2 runs (140 atoms): 98 to 127 s each on 16 vCPUs (AMD EPYC).", "rev-vdW-DF2 and RPBE single points (140 atoms): 58 s on 8 vCPUs (AMD EPYC).", "HSE06 single point (140 atoms): 14 s on one H200.", "ωB97M-V single point (140 atoms): 21 s on one H200."]}